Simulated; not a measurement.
{"formula": "Sc2Ru5GaSi2", "space_group": "P4/mbm", "property": "electric field gradients and quadrupole couplings", "method": {"name": "r²SCAN", "program": "dft", "known_error": "In our tests on 74 crystals, 83 quadrupole couplings of various elements lay typically 10% from the measured ones, and within 25% four times in five, though small ones can be far off."}, "notes": ["The gradients are for atoms at rest. Vzz is the tensor's principal value of largest size. A coupling is the size of eQVzz/h, for the isotope's tabulated quadrupole moment Q (Stone, IAEA, INDC(NDS)-0833, 2021). A site's number counts its element's sites in the structure's order."], "caution": "Some of these results are doubtful; see the notes after them.", "values": {"sites": {"Sc": {"Vzz_1e21_V_per_m2": -2.89, "asymmetry": 0.39, "isotope": "45Sc", "quadrupole_coupling_size_MHz": 15.4, "highest_NQR_line_MHz": 3.24}, "Ru1": {"Vzz_1e21_V_per_m2": 5.58, "asymmetry": 0.5, "isotope": "101Ru", "quadrupole_coupling_size_MHz": 62.1, "highest_NQR_line_MHz": 17.8}, "Ru2": {"Vzz_1e21_V_per_m2": -3.15, "asymmetry": 0.21, "isotope": "101Ru", "quadrupole_coupling_size_MHz": 35.1, "highest_NQR_line_MHz": 10.4}, "Ga": {"Vzz_1e21_V_per_m2": 3.64, "asymmetry": 0.0, "Vzz_axis": "along c", "isotope": "69Ga", "quadrupole_coupling_size_MHz": 15.0, "highest_NQR_line_MHz": 7.52}, "Si": {"Vzz_1e21_V_per_m2": 0.65, "asymmetry": 0.87}}}, "structure": {"cell": {"a": 9.675, "c": 3.159}, "sites": [["Sc", "4g", 0.1715, 0.6715, 0], ["Ru", "2c", 0, 0.5, 0.5], ["Ru", "8j", 0.0692, 0.2038, 0.5], ["Ga", "2a", 0, 0, 0], ["Si", "4g", 0.3703, 0.8703, 0]], "relaxed_in": "r²SCAN", "starting_structure": "a calculated one from the Alexandria database"}, "ground_state": {"method": "r²SCAN", "program": "dft", "energy_above_hull_meV_per_atom": 0, "magnetic_order": "none"}, "notes_on_the_results": {"notes": ["By Löwdin's projections, Ga's p orbital along the axis of Vzz holds 0.70 electrons, and the two across it 0.85 each on average. These counts move charge from anions to cations, so they compare only between sites with like neighbours, and to about 0.03 electron. In our tests an imbalance of under 0.2 electron followed the gradient poorly.", "At Sc, Ru1, Ru2 and Si, a coarser mesh of k-points may change the gradient by up to a quarter, or by 0.04 × 10²¹ V/m² where it is small.", "Where the asymmetry is near 1, Vzz's sign and axis say little."]}, "run_times": {"this_property": ["r²SCAN single point with electric field gradients, 2 runs (20 atoms): 15 s (288 k-points) and 20 s (640 k-points) on 16 vCPUs (Intel Xeon).", "r²SCAN single point (20 atoms, 288 k-points): 20 s on 16 vCPUs (Intel Xeon).", "Together these used 15 vCPU-minutes."]}}